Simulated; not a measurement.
{"formula": "ScHfZr2N", "space_group": "P4/mmm", "property": "orbital make-up of the electronic states", "method": {"name": "r²SCAN, with Löwdin's projections of the states", "program": "our DFT code", "known_error": "In our tests on 61 crystals, our DFT code and VASP agreed within 0.05 eV on a centre and 1 point on a share nine times in ten, but another choice of orbitals often changes a share by 10 to 60% of itself, and typically moves a centre by 0.1 eV, or by 0.3 for an early metal's d and 0.7 for a metal's p."}, "notes": ["Our DFT code projects the states on free atoms' orbitals, made orthogonal by Löwdin's method, and our own script averages over energy, so counts and shares are approximate.", "A shell's centre is the mean energy of the middle 80% of its filled states, over all its element's atoms, and its marks are the means around their 10% and 90% points. Its count includes its share of the bonds, so a formally empty shell has one too.", "What a shell has below the lowest energy that is counted, as in the 2s bands of N, O and F, is left out, so its count can be short.", "Energies are from the Fermi level, and states are counted down to −12 eV. A shell may have gaps between its marks, so its centre is a mean and needn't be a level. Weight in a distant band can pull a mark far out, and the centre too.", "Densities of states are of both spins, and are converged to about 5%, except beside narrow peaks and in dips. Those at the Fermi level are averaged over about 0.1 eV, so beside a steep edge they take in its tail.", "The rest of the states lies in shells that aren't named, such as most elements' outer s, or in no orbital, as between the atoms. Most metals' empty p shells aren't projected on, so their neighbours' counts and shares take in part of that weight.", "The d shell of Sc is wide enough to take in part of the neighbours' states, so its weight in the filled states and at the Fermi level can be too high.", "These states are calculated without spin–orbit coupling, which would split Hf 5d."], "values": {"filled_shells": {"Sc 3d": {"electrons_per_atom": 1.7, "centre_eV": -1.0, "lower_mark_eV": -2.4, "upper_mark_eV": -0.1}, "Hf 5d": {"electrons_per_atom": 2.8, "centre_eV": -1.84, "lower_mark_eV": -4.9, "upper_mark_eV": -0.4}, "Zr 4d": {"electrons_per_atom": 3.0, "centre_eV": -1.6, "lower_mark_eV": -4.7, "upper_mark_eV": -0.4}, "N 2p": {"electrons_per_atom": 4.1, "centre_eV": -4.67, "lower_mark_eV": -5.9, "upper_mark_eV": -3.0}}, "states_at_the_fermi_level_per_eV_per_atom": 0.86, "mean_states_per_eV_per_atom_in_ranges_from_the_fermi_level": {"−1.5 to 0 eV": 0.95, "−0.3 to 0 eV": 0.76, "0 to 0.3 eV": 0.94, "0 to 1.5 eV": 0.77}, "shares_at_the_fermi_level_percent": {"Zr 4d": 40, "Sc 3d": 30, "Hf 5d": 15, "N 2p": 1, "the rest": 14}, "states_at_the_fermi_level_per_eV_per_atom_of_its_element": {"Sc 3d": 1.28, "Hf 5d": 0.64, "Zr 4d": 0.86, "N 2p": 0.059}}, "structure": {"cell": {"a": 4.614, "c": 4.423}, "sites": [["Sc", "1a", 0, 0, 0], ["Hf", "1c", 0.5, 0.5, 0], ["Zr", "2e", 0, 0.5, 0.5], ["N", "1d", 0.5, 0.5, 0.5]], "relaxed_in": "r²SCAN", "starting_structure": "a calculated one from the Alexandria database"}, "ground_state": {"method": "r²SCAN", "program": "our DFT code", "energy_above_hull_meV_per_atom": 135, "magnetic_order": "none"}, "notes_on_the_results": {"notes": ["Within 1.5 eV of the Fermi level the density of states, per eV and atom and averaged over about 0.1 eV, is highest (1.15) at −1.25 eV. Within 1.5 eV of the Fermi level it is lowest (0.62) at +0.55 eV."]}, "run_times": {"this_property": ["Our DFT code, r²SCAN single point with density of states (5 atoms, 8×8×8 k-mesh, 2,940-point k-mesh for the density of states): 30 s on 4 vCPUs (Intel Xeon)."]}}